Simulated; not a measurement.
{"formula": "Nd12C6I17", "space_group": "C2/c", "property": "orbital make-up of the electronic states", "method": {"name": "r²SCAN+rVV10, with Löwdin's projections of the states", "program": "our DFT code", "known_error": "In our tests on 61 crystals, our DFT code and VASP agreed within 0.05 eV on a centre and 1 point on a share nine times in ten, but another choice of orbitals often changes a share by 10 to 60% of itself, and typically moves a centre by 0.1 eV, or by 0.3 for an early metal's d and 0.7 for a metal's p."}, "notes": ["Our DFT code projects the states on free atoms' orbitals, made orthogonal by Löwdin's method, and our own script averages over energy, so counts and shares are approximate.", "A shell's centre is the mean energy of the middle 80% of its filled states, over all its element's atoms, and its marks are the means around their 10% and 90% points. Its count includes its share of the bonds, so a formally empty shell has one too.", "Energies are from the valence-band top, and states are counted down to −17 eV. A shell may have gaps between its marks, so its centre is a mean and needn't be a level. Weight in a distant band can pull a mark far out, and the centre too.", "The shares of the highest filled and the lowest empty state are means over any states that are degenerate with them. Those within 0.3 eV can differ, since a flatter band nearby can outweigh that state.", "The rest of the states lies in shells that aren't named, such as most elements' outer s, or in no orbital, as between the atoms. Most metals' empty p shells aren't projected on, so their neighbours' counts and shares take in part of that weight.", "The d shell of Nd is wide enough to take in part of the neighbours' states, so its weight in the filled states can be too high.", "These states are calculated without spin–orbit coupling, which would split I 5p.", "The remaining notes are on the crystal's structure and ground state.", "Nd is calculated as trivalent, with its 4f electrons held in the core, so their moment and levels are left out. Its PAW file is pslibrary's, regenerated with an added f projector that was set by agreement with VASP.", "Nd is really divalent in salts such as its diiodide, but is held trivalent here. So this crystal may really lie above a mixture that holds Nd²⁺.", "The ground state leaves out spin–orbit coupling, which may narrow or close its gap.", "r²SCAN+rVV10 can choose the wrong magnetic order, or give one to a crystal that really has none."], "caution": "The crystal's structure or ground state is in some doubt; see the notes after the results.", "values": {"filled_shells": {"Nd 5d": {"electrons_per_atom": 2.1, "centre_eV": null, "lower_mark_eV": null, "upper_mark_eV": -0.6}, "C 2p": {"electrons_per_atom": 3.1, "centre_eV": null, "lower_mark_eV": null, "upper_mark_eV": -0.9}, "I 5p": {"electrons_per_atom": 5.3, "centre_eV": -3.93, "lower_mark_eV": -5.0, "upper_mark_eV": -2.8}}, "shares_within_0.3_eV_of_the_valence_band_top_percent": {"Nd 5d": 85, "C 2p": 8, "I 5p": 4, "the rest": 3}, "shares_within_0.3_eV_of_the_conduction_band_bottom_percent": {"Nd 5d": 89, "I 5p": 4, "C 2p": 3, "the rest": 4}, "shares_of_the_highest_filled_state_percent": {"Nd 5d": 86, "C 2p": 7, "I 5p": 4, "the rest": 3}, "shares_of_the_lowest_empty_state_percent": {"Nd 5d": 92, "I 5p": 3, "C 2p": 1, "the rest": 4}, "other_spins_edge_below_the_valence_band_top_eV": 0.25, "other_spins_edge_above_the_conduction_band_bottom_eV": 0.44, "top_and_bottom_have_opposite_spins": true}, "structure": {"cell": {"a": 19.674, "b": 12.458, "c": 19.076, "beta": 90.27}, "sites": [["Nd", "8f", 0.0034, 0.2901, 0.4794], ["Nd", "8f", 0.0422, 0.4921, 0.8715], ["Nd", "8f", 0.0477, 0.0248, 0.3462], ["Nd", "8f", 0.0751, 0.264, 0.211], ["Nd", "8f", 0.1444, 0.5003, 0.5496], ["Nd", "8f", 0.165, 0.2604, 0.383], ["C", "8f", 0.0333, 0.4995, 0.5115], ["C", "8f", 0.0446, 0.2104, 0.3471], ["C", "8f", 0.0443, 0.3223, 0.3499], ["I", "4a", 0, 0, 0], ["I", "8f", 0.0459, 0.2382, 0.8584], ["I", "8f", 0.1037, 0.4732, 0.7083], ["I", "8f", 0.1072, 0.005, 0.195], ["I", "8f", 0.15, 0.2474, 0.057], ["I", "8f", 0.1538, 0.2432, 0.5511], ["I", "8f", 0.1964, 0.0092, 0.3991], ["I", "8f", 0.2039, 0.4897, 0.8975], ["I", "8f", 0.2386, 0.2641, 0.244]], "relaxed_in": "r²SCAN+rVV10", "starting_structure": "a calculated one from the Materials Project"}, "ground_state": {"method": "r²SCAN+rVV10", "program": "our DFT code", "energy_above_hull_meV_per_atom": 0, "magnetic_order_without_4f_moments": "ferromagnetic", "kind_of_order_is_decided_in_this_method": false}, "notes_on_the_results": {"notes": ["Part of Nd 5d lies far down, among the s bands, which pull its lower mark down to −9.3 eV, and can pull its centre too, which comes out at −3.35 eV, so neither is given as a value.", "Part of C 2p lies far down, among the s bands, which pull its lower mark down to −8.7 eV, and can pull its centre too, which comes out at −3.93 eV, so neither is given as a value.", "The remaining notes are on the crystal's structure and ground state.", "The magnetic order is undecided, since a rougher run with opposed spins, which are slight within the atomic spheres, ended near or below parallel spins and wasn't followed up.", "In r²SCAN+rVV10, a gap as narrow as this crystal's is often half the real one, or less."]}, "run_times": {"this_property": ["Our DFT code, r²SCAN+rVV10 single point with density of states (70 atoms, 3×3×3 k-mesh, 108-point k-mesh for the density of states, spin-polarised): 79 min on 16 vCPUs (Intel Xeon)."]}}